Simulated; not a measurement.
{"formula": "Ti(SeO3)2", "space_group": "P2_1/c", "property": "point defect", "of": {"defect": "Al on Ti's site"}, "method": {"name": "DD-RSH-CAM supercell at one k-point, with the atoms held where r²SCAN left them after a search in PBEsol, and corrected for its size", "program": "VASP 6.6.1, with our DFT code for the band gap and the permittivities, and pydefect 0.10.1 for the correction", "known_error": "Four deep acceptors' levels were 0.4 to 1.2 eV deeper than measured."}, "notes": ["Charges from +1 to −1 were calculated, in a supercell of 54 atoms whose images lie 9.6 Å apart. There, at one mean-value k-point, away from Γ, VASP relaxed eight defect structures with PBEsol, and then, with r²SCAN, the best at each charge that the defect held. A relaxation stops, often at its first step in the second functional, once it is predicted to gain under 4 meV more in the first or 8 meV in the second, and that gain is counted. One that runs out of steps may have up to 50 meV left. The size correction (after Kumagai and Oba) uses a static permittivity of 20 to 33 by axis.", "VASP then ran DD-RSH-CAM on four of the defect's structures and on the perfect cell, with the atoms held. Those are the states that were stable in r²SCAN or might become so, and the hybrid hasn't tested any other charge. The valence-band top is the perfect cell's highest level, moved by r²SCAN's step from its k-point to the true top, and the gap of 5.4 eV is DD-RSH-CAM's by our DFT code. DD-RSH-CAM's share of exact exchange falls from 100% at short range to 23% at long range, which is the inverse of the crystal's electronic permittivity, and is half way between at 0.4 Å. Where a band edge is made of d levels whose shell isn't full, DD-RSH-CAM's gap can be far too wide: by 1 to 3 eV in the monoxides from MnO to NiO (Liu et al., 2020, J. Phys.: Condens. Matter 32, 015502). In our tests it is 0.7 eV too wide in TiO₂, whose shell is empty, and in LiCoO₂, whose cobalt has no moment, it is 6.5 eV where HSE06 gives 4.2.", "This Al has no valence electron left to give once the defect's charge is −1, so at +1 the further holes are on the host's atoms, some of which may have formed a new bond. Only the nearest neighbours are listed, so longer bonds may be left out.", "The remaining notes are on the crystal's structure and ground state.", "The gap in r²SCAN is typically 20 to 30% too narrow, by our tests."], "caution": "Some of these results are doubtful; see the notes after them.", "values": {"host_band_gap_eV": 5.43, "stable_charges": null, "transition_levels": [{"charges": "+1/0", "above_valence_band_eV": null, "below_conduction_band_eV": null}, {"charges": "0/-1", "above_valence_band_eV": null, "below_conduction_band_eV": null}]}, "structure": {"cell": {"a": 4.772, "b": 8.333, "c": 6.846, "beta": 110.92}, "sites": [["Ti", "2a", 0, 0, 0], ["Se", "4e", 0.3655, 0.1419, 0.6786], ["O", "4e", 0.1003, 0.053, 0.7526], ["O", "4e", 0.26, 0.1615, 0.1715], ["O", "4e", 0.3342, 0.6538, 0.5931]], "relaxed_in": "r²SCAN", "starting_structure": "a measured one from the Crystallography Open Database"}, "ground_state": {"method": "r²SCAN", "program": "our DFT code", "energy_above_hull_meV_per_atom": 0, "magnetic_order": "none"}, "notes_on_the_results": {"notes": ["The study in r²SCAN has these doubts. A hole traps itself beside it by 0.88 eV, and in the perfect crystal by 0.75 eV, so the defect hardly binds it, and the energy and levels at a charge of 0 aren't counted. The hybrid ran only on its structures, so a level beside a charge of 0 isn't settled here either.", "As the Fermi level rises through the gap, the defect's charge seems to go from +1 to 0, then −1. (+1/0) isn't settled, and came out 1.08 eV above the valence-band top and 4.35 eV below the conduction-band bottom. (0/−1) isn't settled, and came out 1.42 eV above the valence-band top and 4.01 eV below the conduction-band bottom.", "Counting from the valence-band top, the study from r²SCAN's energies, in HSE06's gap of 4.0 eV, has (+1/0) unsettled at 0.22 eV; (0/−1) at 0.88 eV. That puts (0/−1) 3.15 eV below HSE06's conduction-band bottom. That study's energy at a charge of 0 isn't plain r²SCAN's, whose self-interaction tends to spread a carrier. The trapped hole's energy is taken from its orbital, as calculated in the same structure without that carrier. Not all of that study's levels are settled.", "At a charge of −1, it has 6 O at 1.88 to 1.92 Å, where Ti had 6 O at 1.92 to 1.97 Å. At a charge of 0, with one unpaired electron and 77% of the atoms' spin on one O, it has 6 O at 1.86 to 2.05 Å, where Ti had 6 O at 1.92 to 1.97 Å. At a charge of +1, it has 6 O at 1.80 to 2.01 Å, where Ti had 6 O at 1.92 to 1.97 Å, and lies 0.3 Å off the site, and one O atom has moved 1.1 Å off its site.", "At a charge of 0, DD-RSH-CAM leaves a force of 1.8 eV/Å, net of any in the perfect cell, on an atom, so that state might gain up to some tenths of an eV by relaxing. With self-interaction taken out, the study in r²SCAN traps a hole 0.88 eV from the valence-band top, at a charge of 0. Methods can differ by half an eV or more on such a carrier, even on one structure."]}, "run_times": {"this_property": ["Our DFT code, r²SCAN DFPT permittivity and Born charges with their ground state (18 atoms, 60 k-points, further k-points of its own for the field's response): 15 s on 16 vCPUs (AMD EPYC).", "Our DFT code, RPA@r²SCAN dielectric matrix at one q-point with its ground state (18 atoms, 3 k-points, 1,061 empty bands, 150 eV screening cutoff): 19 s on 16 vCPUs (AMD EPYC).", "Our DFT code, DD-RSH-CAM single point (18 atoms, 40 k-points): 47 s on 16 vCPUs (AMD EPYC).", "Our DFT code, DD-RSH-CAM's screened stand-in single point with band energies (18 atoms, 40 k-points, bands at 5 k-points): 95 s on 16 vCPUs (AMD EPYC).", "Our DFT code, r²SCAN single point (18 atoms, 40 k-points): 12 s on 4 vCPUs (AMD EPYC).", "Our DFT code, HSE06 single point with band energies (18 atoms, 40 k-points, bands at 5 k-points): 81 s on 16 vCPUs (AMD EPYC).", "Our DFT code, r²SCAN single point with band energies (18 atoms, 90 k-points, bands at 4 k-points): 23 s on 4 vCPUs (Intel Xeon).", "Our DFT code, r²SCAN DFPT Γ-point phonons, permittivity and Born charges with their ground state (18 atoms, 60 k-points, further k-points of its own for the field's response): 32 s on 16 vCPUs (AMD EPYC).", "pydefect, finite-size charge corrections, 16 runs: 2 to 4 s each on 4 vCPUs, summing to 37 s.", "Its runs, timed or not, include those on the perfect crystal, and the semilocal search for the defect's structures."]}}